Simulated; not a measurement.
{"formula": "La2CoSi3", "space_group": "P6/mmm", "property": "magnetic moments under pressure", "method": {"name": "r²SCAN, from cells of slightly less and more volume with the shape and atoms relaxed, at 0 K", "program": "dft", "known_error": "In our tests of r²SCAN on three strongly magnetic metals, the net moment's fall with pressure was within 12% of the measured one in two of them, but three times too small in YFe₂, and in 29 crystals whose d ln m/d ln V was 1 or more, another meta-GGA found no magnetic order in half, and typically differed by a factor of two in the rest."}, "caution": "The crystal's structure or ground state is in some doubt; see the notes after the results.", "structure": {"cell": {"a": 8.142, "c": 4.402}, "sites": [["La", "1a", 0, 0, 0], ["La", "3f", 0.5, 0, 0], ["Co", "2d", "1/3", "2/3", 0.5], ["Si", "6m", 0.1712, 0.3424, 0.5]], "relaxed_in": "r²SCAN", "starting_structure": "a guess, made by putting other elements into a structure that a learned potential had relaxed, and scaling its cell"}, "values": {"log_moment_slope_with_log_volume": 6.29, "hydrostatic_bulk_modulus_GPa": 84.7}, "ground_state": {"method": "r²SCAN", "program": "dft", "energy_above_hull_meV_per_atom": 0, "magnetic_order": "antiferromagnetic"}, "notes_on_the_results": {"notes": ["With 2% less and more volume (steps of 0.02 in ln V), and the shape and atoms relaxed, in the same magnetic order, the pressure changes by +1.77 and −1.62 GPa, which is a bulk modulus of 84.7 GPa. Each 1% of volume changes a by 0.27% and c by 0.45%.", "The integral of the spin density's size, which is 0.26 μB per atom, changes by −13.93% when squeezed and by +11.24% when stretched, so d ln m/d ln V is 6.29.", "The remaining notes are on the crystal's structure and ground state.", "Only some starts reach its moments, and DFT often gives such a metal moments that the real one lacks, so this one's may not be real.", "In its magnetic order, a distortion shifts atoms by up to 0.01 Å, which is averaged out in the structure that is given."]}, "run_times": {"this_property": ["r²SCAN relaxation in a fixed cell, 6 runs (24 atoms, 180 k-points, spin-polarised): from 58 s (2 steps) to 2.0 min (3 steps) on 16 vCPUs (AMD EPYC), summing to 7.8 min."]}}